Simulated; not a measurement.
{"formula": "BaSr3Ni", "space_group": "Pm-3m", "property": "plasma frequency and Fermi velocity", "method": {"name": "r²SCAN", "program": "The DFT code and BoltzTraP2 26.3.1", "known_error": "In our tests on 28 metals, its plasma frequencies missed the measured ones by 13% in the median and were mostly too high, most of all in the magnets Fe and FeSn, at 1.7 and 2.6 times the measured."}, "notes": ["BoltzTraP2 interpolated the bands from 110 irreducible k-points. The sums over the Fermi surface are at 300 K, without spin–orbit coupling. The plasma frequency is Drude's, unscreened. All electrons are taken to have one mean free path λ, which isn't calculated. Correlations that make electrons heavier are left out.", "These are the figures of the magnetic order that is given, and can change much with that order.", "The remaining notes are on the crystal's structure and ground state.", "r²SCAN can give a metal moments that are too large, or that the real one lacks, and can choose the wrong order."], "caution": "The crystal's structure or ground state is in some doubt; see the notes after the results.", "structure": {"cell": {"a": 6.094}, "sites": [["Ba", "1a", 0, 0, 0], ["Sr", "3c", 0, 0.5, 0.5], ["Ni", "1b", 0.5, 0.5, 0.5]], "relaxed_in": "r²SCAN", "starting_structure": "a calculated one from the Alexandria database"}, "values": {"plasma_frequency_eV": 2.63, "rms_fermi_velocity_1e5_m_per_s": 4.24, "resistivity_times_mean_free_path_1e-16_ohm_m2": 31.6, "spin_polarisation_of_current_percent": -34}, "ground_state": {"method": "r²SCAN", "program": "dft", "energy_above_hull_meV_per_atom": 77, "magnetic_order": "ferromagnetic"}, "notes_on_the_results": {"notes": ["The mean plasma frequency is 1.51 eV for the majority spin and 2.15 eV for the minority spin, which add in squares. In these sums the two spins have 0.15 and 0.52 states per eV and atom, with root-mean-square velocities of 5.13 and 3.94 × 10⁵ m/s. With one relaxation time, the current's spin polarisation is 34%, in favour of the minority spin.", "The remaining notes are on the crystal's structure and ground state.", "Another structure of this formula, one from OQMD in space group I4mm, lies 32 meV per atom below the crystal."]}, "run_times": {"this_property": ["r²SCAN single point with band energies, 2 runs (5 atoms, 500 k-points, spin-polarised): 32 s (bands at 28 k-points) and 40 s (bands at 56 k-points) on 4 vCPUs (Intel Xeon).", "r²SCAN single point with band energies, 3 runs (5 atoms, 500 k-points, spin-polarised): from 11 s (bands at 110 k-points) to 25 s (bands at 320 k-points) on 16 vCPUs (Intel Xeon), summing to 57 s.", "BoltzTraP2, band interpolation and Boltzmann transport, 3 runs (5 atoms): from 3 s (9 bands, 28 irreducible k-points) to 3 s (10 bands, 110 irreducible k-points) on 4 vCPUs (Intel Xeon), summing to 9 s.", "Together these used 21 vCPU-minutes."]}}